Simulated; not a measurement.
{"step": "SiH3N(CH3)2* → N(CH3)2* + SiH3*", "covered_by": "F*, 12 in the cell, or 12.3 a nm²", "face": "CsCl-type RuSi(110)", "about": "Part of a network of reactions for the thermal atomic layer deposition of RuSi on itself. The slab was cut from the crystal at rev-vdW-DF2's lattice (a = 2.931 Å), and is 6.3 Å thick, with its lowest 50% of atoms held and Ru and Si outermost. In rev-vdW-DF2 it had the lowest surface energy of 8 endings of 5 low-index faces that aren't polar, each in its smallest cell, at chemical potentials midway between those of the film's equilibria with its two neighbouring solids. In rev-vdW-DF2's tests of this slab with Cl, CO and an adatom, a finer k-mesh than the energies' moved an energy of adsorption by up to 0.03 eV (1.5%), a wider cell (where the site was the same) by 0.02 eV (1.1%), and more held layers by 0.04 eV (2.2%), where the percentages are of those energies' mean size. The film is taken to be this form of the crystal, though it may grow in another, or be amorphous.", "method": "Plane-wave PAW DFT in our DFT code. rev-vdW-DF2 made the structures and vibrations, from starts that learned potentials proposed, and r²SCAN+rVV10, optB88-vdW and RPBE are single points on those structures. optB88-vdW is close kin to rev-vdW-DF2, so their agreement shows little. RPBE has no dispersion, so it binds large fragments too weakly, to the slab and to each other. A star marks what is adsorbed. Energies are electronic, with no zero-point energy unless they say so. PET-MAD ran with D3 dispersion. The slab is Ru32Si32, with its lowest 32 atoms held, in a cell of 0.97 nm² by 25 Å, with a dipole correction. Its k-mesh is 2×2 shifted for structures and 3×3 for energies, which are extrapolated from a Gaussian smearing of 0.2 eV. Each energy had a search for lower electronic states. rev-vdW-DF2's also tested for a magnet, and the other methods have spin only where it found one. In a bond or a structure the slab's atoms are marked (s) and the layer's (l), and z is from the slab's highest atom under the layer alone. Atoms count as bonded within 1.22 times the sum of their covalent radii plus 0.1 Å, and hollows of different stacking aren't told apart. Wavenumbers are with the slab held still, so by the reduced mass the stretch of a bond to one of its atoms is too low, by up to about half where that atom is much the lighter. The layer is held still too, so the stretch of a heavy atom's bond to one of its light atoms can be several times too low. The layer's copies are spectators, and whatever the equation names is added to them. Every structure has that same count, which stay whole on the slab but are arranged anew, and its energy is taken against the layer alone, as its own search arranged it, which needn't be the lowest way. What is added can squeeze the spectators into the rest of a small cell, which can cost more than on a wide face at this coverage. Only a metal atom that is added, bare or in a complex, may bond to spectators, and not if one of its ligands is their like. Any other bond to one counts as another species, and so as another step. Whether such a layer would form, or last at a process's temperature, isn't tested here. Each reactant and product is at its lowest found, in a cell of its own with the whole layer. But SiH3N(CH3)2* was sought by landing the free molecule, so a lower form may lie behind a barrier. A path may pass through such a form, and the values still count from the given one.", "the_layer_alone_in_rev-vdW-DF2": {"copies_by_their_bonds": {"F to 1 Si": 10, "F to 1 Ru and 1 Si": 2}, "it_rebuilds_the_face": "It moves atoms of the slab by up to about 1.7 Å."}, "search": "The learned potential PET-MAD began 36 scans and 80 guesses with the bonds half made, tried tops in 112 further arrangements of the spectators, and refined the lowest. DFT tried 1 of its lowest paths, and a lower one may exist. Moves between sites, of the spectators too, are taken to be faster than the step.", "known_errors": ["Against 15 barriers of small molecules on Ru, Rh, Ir and NiAl, derived from measurements (three are those of functionals that match molecular beams, one of them RPBE), the mean absolute error was 0.41 eV (46% of the mean size) in rev-vdW-DF2, 0.50 (55%) in r²SCAN+rVV10, 0.35 (39%) in optB88-vdW and 0.16 (18%) in RPBE. On average rev-vdW-DF2 put the 7 from the gas 0.56 eV (77%) too low, the 5 splittings on the surface 0.29 eV (31%) too low and the 3 recombinations 0.28 eV (22%) too high. In rev-vdW-DF2, 29 differences between them of over 0.2 eV (0.87 on average) were 58% off, and 86% had the right sign. So rev-vdW-DF2 missed our pass mark (0.2 eV and 25%, with differences under 50% off and 85% right in sign). RPBE met it. Trends between faces are barely tested. No measured case had a halogen, a precursor or a large ligand, or was on Mo or a silicide.", "That check is of clean faces. Among spectators only two values were checked, water's binding among O on Ru and CO's barrier to burning among O on Rh (with 0.44 of a layer, against the measured 0.5), and the mean absolute error was 0.18 eV (20% of the mean size) in rev-vdW-DF2, 0.33 (37%) in r²SCAN+rVV10, 0.18 (21%) in optB88-vdW and 0.27 (30%) in RPBE. These are too few for a pass.", "A lower arrangement may exist. A fragment that is no step's reactant has seldom had such a start.", "Of 161 random states and tops on covered faces, a search twice as long from another seed found one lower by over 0.1 eV for 29 (18%), by 1.12 eV at most, and only a higher one for 25. It found one for 1 of the 2 that had none.", "In 14 random cases with no spin in the narrower cells, VASP's r²SCAN+rVV10 gave the saddles' heights over their two ends within 0.008 eV of this program's on average (1.0% of their mean size), and 0.04 eV at worst."], "outcome": "On the lowest proposed path DFT couldn't converge this step's saddle, so the barrier is only an estimate, which may be too high or too low. The top is no stationary point: DFT relaxed it with its reacting coordinates held where PET-MAD's path was highest, and with springs on any other bond within the adsorbate that was about to part. ", "top_above_the_free_molecule_eV": {"clean": {"rev-vdW-DF2": -1.0, "r²SCAN+rVV10": -1.18, "optB88-vdW": -0.92, "RPBE": 0.23}}, "in_rev-vdW-DF2": {"apart": {"SiH3*": "Si to 2 Ru and 1 Si; H to 1 Ru"}, "at_the_top": {"bonds_to_the_slab_Å": {"N5–Si(s)": [1.84], "Si10–Ru(s)": [2.7]}, "own_bonds_Å": {"C1–N5": 1.49, "N5–C6": 1.49, "Si10–H11": 1.5, "Si10–H12": 1.49, "Si10–H13": 1.48}, "bader_charge_e": -0.18, "bader_charges_e": {"C1": 0.28, "N5": -1.35, "C6": 0.29, "Si10": 2.13}, "work_function_eV": {"the_layer_alone": 7.04, "with_it": 6.1}, "to_the_nearest_spectators_Å": ["H7–F(l) 1.99", "H11–F(l) 2.17", "H2–F(l) 2.21"], "structure_Å": "C1 0.00 0.00 2.00; H2 0.42 -0.78 1.36; H3 -0.59 -0.49 2.79; H4 0.83 0.55 2.45; N5 -0.88 0.95 1.27; C6 -0.98 2.16 2.12; H7 -1.57 2.95 1.66; H8 0.02 2.54 2.36; H9 -1.46 1.86 3.06; Si10 -3.21 0.32 1.37; H11 -4.60 -0.27 1.39; H12 -2.51 -0.66 2.25; H13 -3.40 1.63 2.04; Si(s) -0.86 0.87 -0.57; Ru(s) -3.24 0.48 -1.32; F(l) -3.15 3.38 0.53; F(l) -6.35 0.37 0.27; F(l) 2.20 -1.42 0.21"}}, "notes": ["In rev-vdW-DF2 the reactant's state has a rearranged layer and slab, which by themselves lie 0.71 eV below those against which the top is taken. The path wasn't joined to it, so no energy or rate is taken from that state."], "notes_on_the_results": {"doubts": ["SiH3*, with the layer, moves an atom of the slab by about 2.1 Å, so it doesn't simply lie on the face as that was cut.", "The top, with the layer, moves an atom of the slab by about 1.54 Å, so it doesn't simply lie on the face as that was cut."]}, "run_times": ["a search for a fragment's layers with the learned potential PET-MAD (84 atoms): 1,757 s on 16 vCPUs (AMD EPYC).", "anneals by molecular dynamics, and relaxations with a learned potential, and not DFT (76 atoms): 115 s on one shared H100.", "relaxations with a learned potential, and not DFT (76 atoms): 3 s on one shared H100.", "rev-vdW-DF2 relaxation of a slab in our DFT code, 5 runs (76 atoms): 64 to 122 s each on 16 vCPUs (AMD EPYC).", "rev-vdW-DF2 single point on a slab in our DFT code, with a search for lower electronic states, 6 runs (76 to 89 atoms): 15 to 651 s each on 16 vCPUs (AMD EPYC, Intel Xeon).", "a search for a fragment's poses with the learned potential PET-MAD (77 atoms): 728 s on 16 vCPUs (AMD EPYC).", "a search for a step's saddles with the learned potential PET-MAD, 2 runs (77 to 89 atoms): 797 to 2,237 s each on 16 vCPUs (AMD EPYC, Intel Xeon).", "a search for a fragment's poses among spectators with the learned potential PET-MAD (89 atoms): 2,419 s on 16 vCPUs (Intel Xeon).", "rev-vdW-DF2 search for a saddle and its ends in our DFT code, with the learned potential PET-MAD choosing the steps (89 atoms): 2,581 s on 16 vCPUs (Intel Xeon).", "r²SCAN+rVV10 single point on a slab in our DFT code, with a search for lower electronic states, 3 runs (76 to 89 atoms): 100 to 136 s each on 16 vCPUs (AMD EPYC).", "optB88-vdW single point on a slab in our DFT code, with a search for lower electronic states, 3 runs (76 to 89 atoms): 31 to 61 s each on 16 vCPUs (AMD EPYC, Intel Xeon).", "RPBE single point on a slab in our DFT code, with a search for lower electronic states, 3 runs (76 to 89 atoms): 21 to 37 s each on 16 vCPUs (AMD EPYC, Intel Xeon).", "rev-vdW-DF2 force constants of an adsorbate by finite differences in our DFT code, 3 runs (89 atoms): 358 to 941 s each on 16 vCPUs (Intel Xeon)."]}